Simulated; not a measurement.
{"formula": "HfTe5", "space_group": "Cm", "property": "refractive index and optical absorption", "method": {"name": "r²SCAN with spin–orbit coupling, by independent particles, with the shift that would give HSE06's gap without the coupling, and without excitons, local fields or phonons", "program": "dft", "known_error": "In our tests it missed 15 measured gaps of compounds of Tl, Pb or Bi by 0.4 eV on average, mostly too low, and eight refractive indices were 4% too high."}, "notes": ["Each transition is smeared by 0.1 eV, which limits how well an onset is placed.", "Local fields would lower the index and the absorption most for light polarised perpendicular to its layers. In our tests on four layered semiconductors, that index less the one within the layers was 0.2 to 0.6 too high, so a large birefringence may be half the real one, and a small one many times too small or of the wrong sign.", "The remaining notes are on the crystal's structure and ground state.", "With spin–orbit coupling a gap in r²SCAN+rVV10 is usually too narrow, so it needn't be nearer the real one than the gap without."], "caution": "The crystal's structure or ground state is in some doubt; see the notes after the results.", "values": {"refractive_index_at_long_wavelengths": 4.97, "electronic_permittivity": 24.7, "refractive_index_at_589_nm": 3.45, "refractive_index_at_589_nm_by_polarisation": {"along a": 3.8, "along b": 3.42, "perpendicular to the ab plane": 3.65}, "birefringence_at_long_wavelengths": 2.671, "birefringence_at_589_nm": 0.379, "abbe_number": null, "onset_of_direct_absorption_at_1_per_μm_eV": 0.62, "onset_above_band_gap_eV": 0.31, "onset_of_direct_absorption_at_10_per_μm_eV": 0.9, "direct_absorption_at_589_nm_per_μm": 61, "efficiency_of_an_ideal_solar_cell_0.5_μm_thick_by_direct_absorption_percent": 4.9}, "structure": {"cell": {"a": 13.874, "b": 3.976, "c": 8.917, "beta": 127.69}, "sites": [["Hf", "2a", 0, 0, 0], ["Te", "2a", 0.0571, 0, 0.7318], ["Te", "2a", 0.3647, 0, 0.6854], ["Te", "2a", 0.5145, 0, 0.259], ["Te", "2a", 0.695, 0, 0.1925], ["Te", "2a", 0.7539, 0, 0.9136]], "relaxed_in": "r²SCAN+rVV10", "starting_structure": "a calculated one from the Alexandria database"}, "ground_state": {"method": "r²SCAN+rVV10", "program": "dft", "energy_above_hull_meV_per_atom": 40, "magnetic_order": "none"}, "notes_on_the_results": {"notes": ["Every transition is moved up by 0.18 eV, which without the coupling would make the least direct gap 0.87 eV, as in HSE06. The coupling narrows r²SCAN's least direct gap by 0.31 eV, to 0.38 eV, which the shift makes 0.56 eV. It narrows r²SCAN's band gap by 0.23 eV, and the same change turns the 0.54 eV in HSE06 into 0.31 eV.", "Some polarisation reaches 1 per μm at 0.59 eV, and at 1.02 eV all of them do, a spread of 0.43 eV. The first polarisation lies along b and the last nearly perpendicular to the ab plane, 90° apart.", "Up to 8 eV, the mean ε₂, smoothed, has a peak of 27 at 1.6 eV.", "Light of 589 nm lies above the direct gap, so the index there is the real part of a complex one, which we haven't tested and which can change fast with the wavelength. The mean index doesn't rise from 656 nm to 486, where it is 3.84 and 2.80, so it has no Abbe number.", "Sunlight (AM1.5G) offers 68.8 mA/cm² above the band gap of 0.31 eV, of which a film 500 nm thick on a mirror, with no reflection at its front, absorbs 62.3 by direct transitions. With only the radiative loss of a perfect absorber with that gap, a film's efficiency would be 4.9%.", "Without the coupling, by the same functional and shift, absorption would reach 1 per μm at 0.89 eV, which is 0.35 eV above its band gap of 0.54 eV; the spread between polarisations would be 0.28 eV; at 589 nm the absorption would be 65 per μm and the index 3.48; a film's efficiency would be 13.1%.", "The onsets share the error of HSE06's gap. In our tests on 27 semiconductors to which it gave under 1 eV, HSE06 missed the measured gap by 0.2 eV on average.", "The remaining notes are on the crystal's structure and ground state.", "The crystal lies 40 meV per atom above another structure of this formula, a measured one (COD 1527386) in space group Cmcm.", "In r²SCAN+rVV10, a gap as narrow as this crystal's is often half the real one, or less."]}, "run_times": {"this_property": ["r²SCAN single point, 2 runs (6 atoms): 10 s (60 k-points) and 23 s (225 k-points) on 4 vCPUs (AMD EPYC).", "r²SCAN single point with band energies (6 atoms, 135 k-points, bands at 184 k-points): 17 s on 16 vCPUs (AMD EPYC).", "r²SCAN single point with band energies, 3 runs (6 atoms, 135 k-points): from 13 s (bands at 6 k-points) to 20 s (bands at 41 k-points) on 4 vCPUs (AMD EPYC), summing to 48 s.", "HSE06 single point with band energies (6 atoms, 81 k-points, bands at 8 k-points): 43 s on 16 vCPUs (AMD EPYC).", "r²SCAN+SOC single point with band energies (6 atoms, 81 k-points, with a search for the band edges over many further k-points): 14 s on 16 vCPUs (AMD EPYC).", "r²SCAN+SOC single point with independent-particle optics (6 atoms, 288 k-points, 2,304-point k-mesh for the optics, 80 empty bands): 36 min on 16 vCPUs (AMD EPYC).", "r²SCAN single point with independent-particle optics (6 atoms, 288 k-points, 2,304-point k-mesh for the optics, 40 empty bands): 3.3 min on 16 vCPUs (AMD EPYC).", "r²SCAN single point with independent-particle optics (6 atoms, 160 k-points, 40 empty bands): 9.5 min on 4 vCPUs (AMD EPYC).", "Together these used 12 vCPU-hours."]}}